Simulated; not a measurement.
{"formula": "CoNiCuGa", "space_group": "F-43m", "property": "orbital make-up of the electronic states", "method": {"name": "r²SCAN, with Löwdin's projections of the states", "program": "our DFT code", "known_error": "In our tests on 61 crystals, our DFT code and VASP agreed within 0.05 eV on a centre and 1 point on a share nine times in ten, but another choice of orbitals often changes a share by 10 to 60% of itself, and typically moves a centre by 0.1 eV, or by 0.3 for an early metal's d and 0.7 for a metal's p."}, "notes": ["Our DFT code projects the states on free atoms' orbitals, made orthogonal by Löwdin's method, and our own script averages over energy, so counts and shares are approximate.", "A shell's centre is the mean energy of the middle 80% of its filled states, over all its element's atoms, and its marks are the means around their 10% and 90% points. Its count includes its share of the bonds, so a formally empty shell has one too.", "Energies are from the Fermi level, and states are counted down to −12 eV, or −17 for Ga 4s and Ga 4p. A shell may have gaps between its marks, so its centre is a mean and needn't be a level. Weight in a distant band can pull a mark far out, and the centre too.", "Densities of states are of both spins, and are converged to about 5%, except beside narrow peaks and in dips. Those at the Fermi level are averaged over about 0.1 eV, so beside a steep edge they take in its tail.", "The rest of the states lies in shells that aren't named, such as most elements' outer s, or in no orbital, as between the atoms. Most metals' empty p shells aren't projected on, so their neighbours' counts and shares take in part of that weight.", "The remaining notes are on the crystal's structure and ground state.", "r²SCAN puts the magnetic metals Cr, Fe and Co too low in energy beside many of their compounds, so one that has been made can seem unstable, most of all where that element is among its competing phases.", "r²SCAN can give a metal moments that are too large, or that the real one lacks, and can choose the wrong order."], "values": {"filled_shells": {"Co 3d": {"electrons_per_atom": 7.8, "centre_eV": -2.36, "lower_mark_eV": -4.4, "upper_mark_eV": -0.8}, "Ni 3d": {"electrons_per_atom": 8.9, "centre_eV": -1.91, "lower_mark_eV": -3.9, "upper_mark_eV": -0.9}, "Cu 3d": {"electrons_per_atom": 9.7, "centre_eV": -3.22, "lower_mark_eV": -4.4, "upper_mark_eV": -1.5}, "Ga 4s": {"electrons_per_atom": 1.3, "centre_eV": -7.61, "lower_mark_eV": -9.8, "upper_mark_eV": -2.9}, "Ga 4p": {"electrons_per_atom": 2.8, "centre_eV": -4.09, "lower_mark_eV": -7.0, "upper_mark_eV": -1.1}}, "states_at_the_fermi_level_per_eV_per_atom": 0.4, "mean_states_per_eV_per_atom_in_ranges_from_the_fermi_level": {"−1.5 to 0 eV": 1.18, "−0.3 to 0 eV": 0.42, "0 to 0.3 eV": 0.4, "0 to 1.5 eV": 0.45}, "shares_at_the_fermi_level_percent": {"Co 3d": 37, "Ni 3d": 25, "Ga 4p": 15, "Cu 3d": 10, "Ga 4s": 2, "the rest": 11}, "states_at_the_fermi_level_per_eV_per_atom_of_its_element": {"Co 3d": 0.59, "Ni 3d": 0.39, "Cu 3d": 0.16, "Ga 4s": 0.036, "Ga 4p": 0.24}}, "structure": {"cell": {"a": 5.698}, "sites": [["Co", "4a", 0, 0, 0], ["Ni", "4b", 0.5, 0.5, 0.5], ["Cu", "4c", 0.25, 0.25, 0.25], ["Ga", "4d", 0.75, 0.75, 0.75]], "relaxed_in": "r²SCAN", "starting_structure": "a calculated one from the Alexandria database"}, "ground_state": {"method": "r²SCAN", "program": "our DFT code", "energy_above_hull_meV_per_atom": 86, "magnetic_order": "antiferromagnetic"}, "notes_on_the_results": {"notes": ["Within 1.5 eV of the Fermi level the density of states, per eV and atom and averaged over about 0.1 eV, is highest (2.70) at the lower end of that range. Within 1.5 eV of the Fermi level it is lowest (0.28) at +1.05 eV."]}, "run_times": {"this_property": ["Our DFT code, r²SCAN single point with density of states (8 atoms, 10×10×10 k-mesh, 19×19×19 k-mesh for the density of states, spin-polarised): 38 s on 16 vCPUs (AMD EPYC)."]}}